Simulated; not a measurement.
{"formula": "RbSr(CO3)F", "space_group": "P-6m2", "property": "orbital make-up of the electronic states", "method": {"name": "r²SCAN, with Löwdin's projections of the states", "program": "our DFT code", "known_error": "In our tests on 61 crystals, our DFT code and VASP agreed within 0.05 eV on a centre and 1 point on a share nine times in ten, but another choice of orbitals often changes a share by 10 to 60% of itself, and typically moves a centre by 0.1 eV, or by 0.3 for an early metal's d and 0.7 for a metal's p."}, "notes": ["Our DFT code projects the states on free atoms' orbitals, made orthogonal by Löwdin's method, and our own script averages over energy, so counts and shares are approximate.", "A shell's centre is the mean energy of the middle 80% of its filled states, over all its element's atoms, and its marks are the means around their 10% and 90% points. Its count includes its share of the bonds, so a formally empty shell has one too.", "What a shell has below the lowest energy that is counted, as in the 2s bands of N, O and F, is left out, so its count can be short.", "Energies are from the valence-band top, and states are counted down to −12 eV, or −17 for Rb 4p. A shell may have gaps between its marks, so its centre is a mean and needn't be a level. Weight in a distant band can pull a mark far out, and the centre too.", "The shares of the highest filled and the lowest empty state are means over any states that are degenerate with them. Those within 0.3 eV can differ, since a flatter band nearby can outweigh that state.", "The empty d shell of Sr is projected on for the shares, and not for the counts.", "The d shell of Sr is wide enough to take in part of the neighbours' states, so its weight in the filled states can be too high.", "These states are calculated without spin–orbit coupling, which would split Rb 4p.", "The remaining notes are on the crystal's structure and ground state.", "The gap in r²SCAN is typically 20 to 30% too narrow, by our tests."], "caution": "Some of these results are doubtful; see the notes after them.", "structure": {"cell": {"a": 5.291, "c": 4.794}, "sites": [["Rb", "1a", 0, 0, 0], ["Sr", "1d", "1/3", "2/3", 0.5], ["C", "1f", "2/3", "1/3", 0.5], ["O", "3k", 0.8073, 0.1927, 0.5], ["F", "1c", "1/3", "2/3", 0]], "relaxed_in": "r²SCAN", "starting_structure": "a measured one from the Crystallography Open Database"}, "values": {"filled_shells": {"Rb 4p": {"electrons_per_atom": 6.0, "centre_eV": -9.16, "lower_mark_eV": -9.2, "upper_mark_eV": -8.7}, "C 2p": {"electrons_per_atom": 1.4, "centre_eV": -5.55, "lower_mark_eV": -5.9, "upper_mark_eV": -5.5}, "O 2p": {"electrons_per_atom": 4.9, "centre_eV": -2.76, "lower_mark_eV": -6.4, "upper_mark_eV": -0.7}, "F 2p": {"electrons_per_atom": 5.8, "centre_eV": -2.81, "lower_mark_eV": -3.3, "upper_mark_eV": -2.6}}, "shares_within_0.3_eV_of_the_valence_band_top_percent": {"O 2p": 97, "Sr 4d": 2, "the rest": 1}, "shares_within_0.3_eV_of_the_conduction_band_bottom_percent": {"Sr 4d": 3, "the rest": 96}, "shares_of_the_highest_filled_state_percent": {"O 2p": 99, "the rest": 1}, "shares_of_the_lowest_empty_state_percent": {"Sr 4d": 3, "the rest": 97}}, "ground_state": {"method": "r²SCAN", "program": "our DFT code", "energy_above_hull_meV_per_atom": 0, "magnetic_order": "none"}, "notes_on_the_results": {"notes": ["The highest energy at which Rb 4p holds most of the states is −9.04 eV, and the next band begins 1.10 eV above that.", "The rest of the states lies in shells that aren't named, such as most elements' outer s, or in no orbital, as between the atoms. At the conduction-band bottom it is so large that the named shells are a poor description. Most metals' empty p shells aren't projected on, so their neighbours' counts and shares take in part of that weight."]}, "run_times": {"this_property": ["Our DFT code, r²SCAN single point with density of states, 2 runs (7 atoms, 6×6×6 k-mesh, 12×12×12 k-mesh for the density of states): 25 to 27 s each on 4 vCPUs (AMD EPYC).", "Of these, the runs added for the analysis of the shells (methods run: r²SCAN) used 1.7 vCPU-minutes.", "Of these, the runs added for the analysis of the band edges (methods run: r²SCAN) used 1.8 vCPU-minutes.", "A calculation may also rest on runs that weren't added for it."]}}